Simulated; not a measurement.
{"formula": "ScTaO4", "space_group": "P2/c", "property": "point defect", "of": {"defect": "Co on Sc's site"}, "method": {"name": "r²SCAN supercell at one k-point, searched from several starting structures in PBEsol, relaxed in VASP, given its energies by single points in our DFT code, corrected for its size, and set against HSE06's band edges", "program": "VASP 6.6.1 for the supercells' structures, with our DFT code for their energies, our DFT code for the band edges and the permittivity, and pydefect 0.10.1 for the correction", "known_error": "Twenty-nine levels of Ti to Cu, nearly all in tetrahedral semiconductors, were 0.2 eV from measured ones on average, but both in gaps of over 3.5 eV were 0.8 too high; formation energies were 0.5 eV off for Schottky and Frenkel pairs, nearly all in halides, and a like calculation of neutral oxygen vacancies was 0.8 eV off. All those tests but the oxygen vacancies' had VASP's energies for the supercells, and not our DFT code's. The cells weren't relaxed again in our DFT code, which would usually change the energies only slightly. A capture's relaxation and emission peak are more sensitive to that."}, "notes": ["Charges from +4 to −2 were calculated, in a supercell of 96 atoms whose images lie 11.2 Å apart. There, at one mean-value k-point, away from Γ, VASP relaxed 55 defect structures with PBEsol, and then, with r²SCAN, the best at each charge that the defect held. A relaxation stops, often at its first step in the second functional, once it is predicted to gain under 4 meV more in the first or 8 meV in the second, and that gain is counted. One that runs out of steps may have up to 50 meV left. The size correction (after Kumagai and Oba) uses a static permittivity of 19 to 28 by axis.", "Where Co has a partly filled d or f shell, its levels are less sure, since r²SCAN misplaces such a shell.", "The remaining notes are on the crystal's structure and ground state.", "In a wide-gap oxide of Ti, V, Nb, Ta, Mo or W, the gap in r²SCAN is typically 0 to 15% below the measured edge of absorption, by our tests."], "caution": "Some of these results are doubtful; see the notes after them.", "structure": {"cell": {"a": 4.806, "b": 5.69, "c": 5.111, "beta": 91.41}, "sites": [["Sc", "2e", 0, 0.177, 0.25], ["Ta", "2f", 0.5, 0.6777, 0.25], ["O", "4g", 0.2358, 0.1159, 0.5944], ["O", "4g", 0.2824, 0.3932, 0.0646]], "relaxed_in": "r²SCAN", "starting_structure": "a calculated one from the Materials Project"}, "values": {"host_band_gap_eV": 5.8, "stable_charges": [3, 2, 1, 0, -1, -2], "transition_levels": [{"charges": "+3/+2", "above_valence_band_eV": 0.72, "below_conduction_band_eV": 5.08}, {"charges": "+2/+1", "above_valence_band_eV": 1.01, "below_conduction_band_eV": 4.79}, {"charges": "+1/0", "above_valence_band_eV": 1.46, "below_conduction_band_eV": 4.34}, {"charges": "0/-1", "above_valence_band_eV": 2.36, "below_conduction_band_eV": 3.44}, {"charges": "-1/-2", "above_valence_band_eV": 4.93, "below_conduction_band_eV": 0.87}], "formation_energy_with_fermi_level_at_valence_band_top_eV": {"+3": -2.24, "+2": -1.52, "+1": -0.51, "0": 0.96, "-1": 3.31, "-2": 8.25}, "formation_energy_with_fermi_level_in_mid_gap_eV": 0.41, "growth_for_these_energies": {"favours_the_defect": "most", "chemical_potentials_from_elements_at_0_K_eV": {"Co": -1.72, "Sc": -8.42}, "in_equilibrium_with": ["O₂ gas at 1000 K and 1 bar", "solid Ta₂O₅ (structure by analogy)", "solid Co₃O₄ from the Materials Project"]}, "unpaired_electrons": {"+3": 3, "+2": 2, "+1": 1, "0": 4, "-1": 3, "-2": 2}, "capture_of_a_carrier": {"charge_before": 0, "captures": "electron", "zero_phonon_line_eV": 3.44, "relaxation_energy_eV": 0.74, "mean_phonon_energy_meV": 77, "huang_rhys_factor": null, "classical_barrier_to_nonradiative_capture_eV": null, "emission_peak_if_radiative_eV": 2.7, "emission_width_at_300_K_eV": 0.59}}, "ground_state": {"method": "r²SCAN", "program": "our DFT code", "energy_above_hull_meV_per_atom": 0, "magnetic_order": "none"}, "notes_on_the_results": {"notes": ["Aligned by the mean electrostatic potential, HSE06's valence-band top lies 0.70 eV below r²SCAN's, and its conduction-band bottom 0.45 eV above r²SCAN's, whose gap is 4.65 eV with the supercell's settings. These values leave out spin–orbit coupling, which hardly changes the ground state's gap. Unless it is said below, a deep level stays put while those edges move, so its depth changes by that edge's shift.", "The formation energies and levels are from single points in our DFT code with r²SCAN, at the same k-point, on the structures that VASP relaxed: the perfect cell's and the defect's at charges of +4, +3, +2, +1, 0, −1 and −2. The elements' energies are our DFT code's too, as the chemical potentials are. The structures, the spins, the orbitals that decide which states count and the relaxation that follows a capture are VASP's. So are r²SCAN's own gap and band edges above, and the energy by which the perfect crystal traps a carrier, which therefore compares only roughly with the energies here.", "With r²SCAN, VASP also ran the states that are stable or nearly so in a larger supercell, of 240 atoms whose images lie 15.4 Å apart, but not every run there finished and came to rest. So they all keep the first cell's energies.", "At a charge of 0, with four unpaired electrons and 79% of the atoms' spin on one Co, it has 6 O at 1.96 to 2.09 Å, where Sc had 6 O at 2.08 to 2.18 Å. At a charge of −1, with three unpaired electrons and 91% of the atoms' spin on one Co, it has 6 O at 2.08 to 2.12 Å, where Sc had 6 O at 2.08 to 2.18 Å. At a charge of +1, with one unpaired electron and 84% of the atoms' spin on one Co, it has 6 O at 1.91 to 1.97 Å, where Sc had 6 O at 2.08 to 2.18 Å. At a charge of +2, with two unpaired electrons and 49% of the atoms' spin on one Co, it has 6 O at 1.86 to 1.95 Å, where Sc had 6 O at 2.08 to 2.18 Å. At a charge of −2, with two unpaired electrons and 92% of the atoms' spin on one Co, it has 6 O at 2.09 to 2.20 Å, where Sc had 6 O at 2.08 to 2.18 Å.", "At a charge of 0 the defect can capture an electron from the conduction-band bottom, which frees 3.44 eV. The atoms then move, by 1.2 amu^½ Å in mass-weighted distance, and give 0.74 eV to phonons, so the emission peaks at 2.70 eV. Of that relaxation, 0.31 eV is the correction for the cell's size, mostly for the ions' polarisation beyond it. The motion and its forces are only those within the cell. By the forces that set off that motion, the phonons' mean energy is 77 meV. That makes the band 0.56 eV wide at half its height in the cold, and 0.59 eV at 300 K. The classical barrier to capture and the Huang–Rhys factor are too sensitive to the small forces that were left on the initial structure to be given. Any error in HSE06's gap passes into these energies. Stiff modes rule the phonons' mean energy, so a Huang–Rhys factor made from it would be a lower bound. This isn't the light of a transition within Co's own d or f shells, which wasn't calculated. The electron is taken from its band's edge, though by this method it first traps itself in this crystal, by 0.41 eV, which would lower the zero-phonon line by as much. In our tests in GaN, this method's emission peaks were 0.15 to 0.9 eV too low.", "These numbers aren't settled, and are only for information. With the Fermi level at the valence-band top, the formation energy came out at −0.20 eV at a charge of +4.", "O₂ is taken as no richer than at 1000 K and 1 bar, and all else is at 0 K. With the Fermi level less than 0.76 eV above the valence-band top, or less than 2.49 eV below the conduction-band bottom, its energy is below zero, so it would form until it had pushed the Fermi level back.", "By this method, the last hole at a charge of +3 is bound hardly more deeply, if at all, than one that traps itself in the perfect crystal, which gains 0.59 eV with its self-interaction avoided. So it may belong or pass to the host, and that charge may not be stable. Its structure at a charge of +3 isn't described here, and may differ by bonds that are broken or made. An electron that might trap itself beside it wasn't sought. Only the nearest neighbours are listed, so longer bonds may be left out. In such a compound of Ta, HSE06's gap may be too wide as well as too narrow, and the levels' depths err with it. The edges' error also passes into the formation energies of charged states, and of those with a shallow or localised carrier.", "The remaining notes are on the crystal's structure and ground state.", "Learned potentials relaxed some other structures of this formula and put them higher, and DFT didn't calculate them, so one may still be lower."]}, "run_times": {"this_property": ["Our DFT code, r²SCAN single point, 9 runs: from 14 s (12 atoms, 72 k-points) to 2.1 min (96 atoms, 1 k-point, spin-polarised) on 4 vCPUs, summing to 11 min.", "Our DFT code, HSE06 single point with band energies (12 atoms, 40 k-points, bands at 13 k-points): 68 s on 16 vCPUs (AMD EPYC).", "Our DFT code, r²SCAN single point with band energies (12 atoms, 144 k-points, bands at 4 k-points): 10 s on 4 vCPUs (AMD EPYC).", "Our DFT code, r²SCAN DFPT Γ-point phonons, permittivity and Born charges with their ground state (12 atoms, 72 k-points, further k-points of its own for the field's response): 18 s on 16 vCPUs (AMD EPYC).", "pydefect, finite-size charge corrections, 67 runs: 1 to 4 s each on 4 vCPUs, summing to 2.5 min.", "Its runs, timed or not, include those on the perfect crystal, and any on an element, but not those behind its hull of competing phases."]}}